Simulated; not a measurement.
{"material": "Al0.83Sc0.17N with Gd on 2.08% of the cation sites, stress-free", "series": ["Wurtzites with 1 Gd on cation sites, in a cell of 48 formula units, stress-free: the host changes", "Al0.83Sc0.17N with 1 X on cation sites, in a cell of 48 formula units, stress-free: the element X changes", "Al0.83Sc0.17N with n Gd on cation sites, in a cell of 48 formula units, stress-free: the number n changes"], "method": "Plane-wave PAW DFT in our DFT code, with static nuclei, in a neutral periodic cell of 48 formula units, Al39Sc8GdN48. Structures were searched with the learned potential PET-MAD, which also proposed the steps, and relaxed on r²SCAN+rVV10's forces at the k-point (¼, ¼, ¼). Values in r²SCAN, PBEsol and LDA are each relaxed again in that functional, on its own lattice, and HSE06's are single points on the r²SCAN+rVV10 structures. Energies, gaps and charges are taken on four k-points that include Γ, after a search for lower electronic states, which also tries spin in the main method, and in the others if the gap is narrow. A gap is between the last filled and the first empty level there, a defect's included. The smooth cutoff is centred at 570 eV, or 510 eV in HSE06. The cell's size and c/a are free, and it keeps its hexagonal or cubic shape. The cations are in one fixed quasi-random arrangement. The 4f shell of Gd is held in the core. Coordinations are Hoppe's effective ones, with their weighted bond lengths. The layered structure is the wurtzite's own cell, relaxed with each column's mean buckling held at zero, so it needn't be a minimum. Rock salt and zinc blende have a quasi-random arrangement of their own. Two cells' levels are lined up by the mean electrostatic potential at their N atoms. There is no vibrational, surface or interface energy.", "known_errors": ["The checks against measurements give mean differences, for r²SCAN+rVV10 unless another method is named. Our marks were set beforehand. A value's is in brackets, and changes between compositions or stresses have to be within 50% of their size, with 80% going the right way.", "The lattice constant a, against AlScN and GaScN films: 0.8% off on 13 values (mark 1%); the changes are 31% off; 9 of 9 go the right way. This met our marks.", "The ratio c/a, against AlScN, AlBN, GaScN and ZnMgO films: 0.9% off on 20 values (mark 1.5%); the changes are 33% off; 12 of 12 go the right way. This met our marks.", "The HSE06 gap, against AlScN, AlBN, AlYN and ZnMgO films: 12% off on 13 values (mark 10%); the changes are 39% off; 7 of 8 go the right way. This missed our marks.", "The dopant's share past which rock salt is lower than wurtzite, against where it first appears in films: 33% off on 4 values (mark 25%). This missed our marks. It's 49% against 35 to 40% in AlScN, 37% against 58% in ZnMgO, and 19% against 30% in AlCrN.", "Other dopants weren't checked, nor the effects of vacancies or strain.", "VASP's r²SCAN+rVV10 differs by 1% on 7 energies (of 339 meV per formula unit on average).", "In undoped crystals, on 33 energies (of 350 meV per formula unit on average), the differences from the RPA are 3% for r²SCAN+rVV10, 5% for r²SCAN, 9% for PBEsol, 6% for LDA and 4% for HSE06.", "A doped cell's stress-free phases are searched twice, the second time harder. So a lower form may remain.", "Another quasi-random arrangement of the dopants changed 36 energies between phases by 5% on average, and 27 meV per formula unit at most."], "energy_over_the_wurtzite_phase_meV_per_formula_unit": {"layered hexagonal (held flat)": {"r²SCAN+rVV10": 153.0, "r²SCAN": 163.4, "PBEsol": 113.5, "LDA": 107.0, "HSE06": 150.0, "methods_agree_on_the_sign": "yes"}, "rock salt": {"r²SCAN+rVV10": 238.0, "r²SCAN": 281.7, "PBEsol": 147.9, "LDA": 131.5, "HSE06": 236.7, "methods_agree_on_the_sign": "yes"}, "zinc blende": {"r²SCAN+rVV10": 75.6, "r²SCAN": 75.3, "PBEsol": 70.9, "LDA": 72.8, "HSE06": 79.7, "methods_agree_on_the_sign": "yes"}}, "lowest_of_these": {"r²SCAN+rVV10": "wurtzite", "r²SCAN": "wurtzite", "PBEsol": "wurtzite", "LDA": "wurtzite", "HSE06": "wurtzite"}, "changes": {"from": "AlN with Sc on 16.7% of the cation sites, stress-free", "the layered hexagonal (held flat) phase's energy over the wurtzite phase's, in meV per formula unit": {"r²SCAN+rVV10": 10.3, "r²SCAN": 10.1, "PBEsol": 8.2, "LDA": 9.0, "HSE06": 9.4, "methods_agree_on_the_sign": "yes"}, "the rock salt phase's energy over the wurtzite phase's, in meV per formula unit": {"r²SCAN+rVV10": 31.6, "r²SCAN": 31.6, "PBEsol": 29.5, "LDA": 31.9, "HSE06": 32.4, "methods_agree_on_the_sign": "yes"}, "the zinc blende phase's energy over the wurtzite phase's, in meV per formula unit": {"r²SCAN+rVV10": -0.5, "r²SCAN": -0.5, "PBEsol": 0.2, "LDA": 0.2, "HSE06": -0.6, "methods_agree_on_the_sign": "too close to tell"}, "the wurtzite phase's gap, in eV": {"r²SCAN+rVV10": -0.08, "r²SCAN": -0.08, "PBEsol": -0.06, "LDA": -0.05, "HSE06": -0.13, "methods_agree_on_the_sign": "yes"}, "the wurtzite phase's last filled and first empty levels, in eV": {"HSE06": [-0.01, -0.14]}}, "phases": {"wurtzite": {"search": "PET-MAD relaxed 51 starts, of which 51 kept this phase, and r²SCAN+rVV10 refined 2.", "r²SCAN+rVV10": {"a_A": 3.192, "c_A": 5.027, "c_over_a": 1.575, "mean_u": 0.3865, "least_and_most_buckling_of_a_column_A": [0.36, 0.65], "volume_per_cation_site_A3": 22.18, "by_element": {"Al": {"coordination": 4.0, "bond_A": 1.902, "bader_charge_e": 2.5}, "Gd": {"coordination": 4.0, "bond_A": 2.196, "bader_charge_e": 1.84}, "Sc": {"coordination": 4.0, "bond_A": 2.063, "bader_charge_e": 1.88}, "N": {"coordination": 3.8, "bond_A": 1.921, "bader_charge_e": -2.38}}}, "r²SCAN": {"a_A": 3.196, "c_A": 5.037}, "PBEsol": {"a_A": 3.199, "c_A": 5.025}, "LDA": {"a_A": 3.175, "c_A": 4.981}, "gap_eV": {"r²SCAN+rVV10": 4.18, "r²SCAN": 4.2, "PBEsol": 3.68, "LDA": 3.68, "HSE06": 5.03}}, "layered hexagonal (held flat)": {"r²SCAN+rVV10": {"a_A": 3.377, "c_A": 4.239, "c_over_a": 1.255, "mean_u": 0.5, "least_and_most_buckling_of_a_column_A": [0.0, 0.0], "volume_per_cation_site_A3": 20.94, "by_element": {"Al": {"coordination": 4.6, "bond_A": 1.965, "bader_charge_e": 2.52}, "Gd": {"coordination": 4.9, "bond_A": 2.205, "bader_charge_e": 1.84}, "Sc": {"coordination": 4.8, "bond_A": 2.092, "bader_charge_e": 1.88}, "N": {"coordination": 4.6, "bond_A": 1.985, "bader_charge_e": -2.4}}}, "r²SCAN": {"a_A": 3.381, "c_A": 4.246}, "PBEsol": {"a_A": 3.386, "c_A": 4.233}, "LDA": {"a_A": 3.36, "c_A": 4.192}, "gap_eV": {"r²SCAN+rVV10": 2.55, "r²SCAN": 2.56, "PBEsol": 2.13, "LDA": 2.09, "HSE06": 3.42}, "last_filled_and_first_empty_levels'_shifts_from_the_wurtzite_phase_eV": {"HSE06": [1.33, -0.27]}}, "rock salt": {"search": "PET-MAD relaxed 51 starts, of which 51 kept this phase, and r²SCAN+rVV10 refined 2.", "r²SCAN+rVV10": {"a_A": 4.156, "volume_per_cation_site_A3": 17.94, "by_element": {"Al": {"coordination": 5.9, "bond_A": 2.052, "bader_charge_e": 2.53}, "Sc": {"coordination": 5.9, "bond_A": 2.143, "bader_charge_e": 1.9}, "Gd": {"coordination": 5.9, "bond_A": 2.224, "bader_charge_e": 1.86}, "N": {"coordination": 5.8, "bond_A": 2.066, "bader_charge_e": -2.41}}}, "r²SCAN": {"a_A": 4.161}, "PBEsol": {"a_A": 4.159}, "LDA": {"a_A": 4.125}, "gap_eV": {"r²SCAN+rVV10": 2.08, "r²SCAN": 2.11, "PBEsol": 1.6, "LDA": 1.49, "HSE06": 2.99}, "last_filled_and_first_empty_levels'_shifts_from_the_wurtzite_phase_eV": {"HSE06": [1.37, -0.66]}}, "zinc blende": {"search": "PET-MAD relaxed 51 starts, of which 51 kept this phase, and r²SCAN+rVV10 refined 2.", "r²SCAN+rVV10": {"a_A": 4.468, "volume_per_cation_site_A3": 22.3, "by_element": {"Al": {"coordination": 4.0, "bond_A": 1.904, "bader_charge_e": 2.49}, "Sc": {"coordination": 4.0, "bond_A": 2.063, "bader_charge_e": 1.86}, "Gd": {"coordination": 4.0, "bond_A": 2.207, "bader_charge_e": 1.82}, "N": {"coordination": 3.9, "bond_A": 1.924, "bader_charge_e": -2.37}}}, "r²SCAN": {"a_A": 4.474}, "PBEsol": {"a_A": 4.474}, "LDA": {"a_A": 4.438}, "gap_eV": {"r²SCAN+rVV10": 3.27, "r²SCAN": 3.31, "PBEsol": 2.76, "LDA": 2.77, "HSE06": 4.02}, "last_filled_and_first_empty_levels'_shifts_from_the_wurtzite_phase_eV": {"HSE06": [0.09, -0.92]}}}, "r²SCAN+rVV10_structure_of_the_wurtzite_phase": {"cell_A": [[9.577, 0.0, 0.0], [0.0, 11.059, 0.0], [0.0, 0.0, 10.054]], "fractional_positions": {"Al": "0.0021 0.0015 0.0010; 0.1659 0.2466 0.9996; 0.9997 0.1627 0.2497; 0.1630 0.4027 0.2487; 0.9956 0.0001 0.5004; 0.1607 0.2492 0.5006; 0.9987 0.1664 0.7503; 0.1642 0.4097 0.7529; 0.0035 0.4947 0.9915; 0.1669 0.7561 0.9939; 0.1647 0.9256 0.2481; 0.9963 0.4963 0.5140; 0.1603 0.7557 0.5117; 0.9976 0.6667 0.7516; 0.1622 0.9233 0.7540; 0.3310 0.0008 0.0025; 0.4997 0.2509 0.0026; 0.3337 0.1712 0.2485; 0.5029 0.4087 0.2507; 0.5042 0.2469 0.4982; 0.3319 0.1627 0.7517; 0.3306 0.4932 0.0082; 0.4986 0.7521 0.9970; 0.5029 0.9243 0.2522; 0.5075 0.7542 0.5054; 0.4999 0.9193 0.7497; 0.8336 0.2490 0.9971; 0.6668 0.1642 0.2537; 0.6720 0.9995 0.5028; 0.8341 0.2489 0.5041; 0.6679 0.1658 0.7477; 0.8351 0.4157 0.7534; 0.6641 0.4994 0.9974; 0.8354 0.7533 0.9922; 0.8322 0.9247 0.2528; 0.6742 0.5009 0.5058; 0.8330 0.7509 0.5130; 0.6720 0.6702 0.7529; 0.8385 0.9182 0.7491", "Gd": "0.0018 0.6678 0.2495", "Sc": "0.3317 0.0015 0.4918; 0.5013 0.4107 0.7455; 0.3357 0.6730 0.2400; 0.3293 0.4965 0.4841; 0.3325 0.6677 0.7471; 0.6678 0.0006 0.9946; 0.8325 0.4074 0.2458; 0.6642 0.6727 0.2450", "N": "0.9989 0.0021 0.1912; 0.1651 0.2416 0.1890; 0.9973 0.1643 0.4415; 0.1450 0.4088 0.4372; 0.9993 0.0038 0.6898; 0.1651 0.2457 0.6920; 0.9997 0.1665 0.9401; 0.1696 0.4108 0.9411; 0.0113 0.4805 0.1752; 0.1759 0.7732 0.1772; 0.9985 0.6635 0.4738; 0.1498 0.9123 0.4365; 0.0014 0.4969 0.7036; 0.1536 0.7610 0.6999; 0.0017 0.6647 0.9457; 0.1663 0.9224 0.9422; 0.3347 0.0061 0.1990; 0.5028 0.2457 0.1928; 0.3316 0.1833 0.4365; 0.5191 0.4105 0.4431; 0.3306 0.9983 0.6982; 0.4990 0.2323 0.6855; 0.3342 0.1665 0.9436; 0.4963 0.4162 0.9519; 0.3311 0.4828 0.2035; 0.5005 0.7699 0.1821; 0.3324 0.6840 0.4553; 0.5150 0.9142 0.4409; 0.3201 0.4913 0.6881; 0.5144 0.7573 0.6930; 0.3325 0.6612 0.9595; 0.4862 0.9129 0.9371; 0.6664 0.0040 0.2013; 0.8325 0.2317 0.1857; 0.6704 0.1647 0.4444; 0.8350 0.4153 0.4550; 0.6702 0.9998 0.6968; 0.8336 0.2500 0.6938; 0.6650 0.1800 0.9352; 0.8321 0.4160 0.9440; 0.6551 0.4954 0.1840; 0.8248 0.7720 0.1767; 0.6705 0.6665 0.4538; 0.8340 0.9144 0.4452; 0.6796 0.5071 0.6949; 0.8345 0.7530 0.7009; 0.6662 0.6676 0.9439; 0.8484 0.9147 0.9346"}}, "run_times": ["one phase's search with PET-MAD, and its r²SCAN+rVV10 relaxations in our DFT code, 6 runs (96 atoms): 83 to 217 s each on 8 vCPUs (AMD EPYC).", "one route's r²SCAN+rVV10 relaxations and elastic bands in our DFT code, with starts and steps from PET-MAD (96 atoms): 418 s on 8 vCPUs (AMD EPYC).", "r²SCAN+rVV10 single points in our DFT code, with a search for lower electronic states and Bader charges (96 atoms): 700 s on 8 vCPUs (AMD EPYC).", "the phases, bands and saddle relaxed again in r²SCAN, in our DFT code, with steps from PET-MAD (96 atoms): 1,004 s on 8 vCPUs (Intel Xeon).", "r²SCAN single points in our DFT code, with a search for lower electronic states (96 atoms): 268 s on 8 vCPUs (Intel Xeon).", "the phases, bands and saddle relaxed again in PBEsol, in our DFT code, with steps from PET-MAD (96 atoms): 333 s on 8 vCPUs (Intel Xeon).", "PBEsol single points in our DFT code, with a search for lower electronic states (96 atoms): 521 s on 8 vCPUs (Intel Xeon).", "the phases, bands and saddle relaxed again in LDA, in our DFT code, with steps from PET-MAD (96 atoms): 341 s on 8 vCPUs (AMD EPYC).", "LDA single points in our DFT code, with a search for lower electronic states (96 atoms): 350 s on 8 vCPUs (Intel Xeon).", "HSE06 single points in our DFT code, with a search for lower electronic states (96 atoms): 37 s on one H100."]}